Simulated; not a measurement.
{"series": "The (001) twin boundary in monoclinic crystals", "what_changes": "the crystal", "about": "These values are gathered from the members' own records, and the series may have further members that aren't given here. A pair of members is compared in the methods that have both. The methods disagree on it if two put it in opposite orders, each by more than any stated margin, and it's otherwise too close to tell if one is within that margin. Signs are counted likewise. A percentage is null where the mean size is within the margin. Agreement between methods doesn't show that they're right.", "quantities": [{"quantity": "the boundary's energy, in J/m²", "methods_and_checks": ["DFT at 0 K in the DFT code, on the lowest form that a search with potentials found, but for any that was set aside. r²SCAN relaxed it, and HSE06 and PBEsol are single points, scaled to their own bulk volumes. The boundary has the crystal's own composition. The parted faces keep the boundary's repeat, with no larger reconstruction, and may keep part of the boundary. A larger repeat or a further search may find a weaker cut. Too few measurements could be compared to pass or fail our energies of oxides' boundaries. The mean error of r²SCAN was 0.83 J/m² for 2 loosely measured polycrystals, MgO and Al₂O₃ (45% of their size). Two or three ordered boundaries stood for each."], "members": [{"member": "HfO2", "note": "The grains are distorted even in their middles (an atom's neighbours lie up to 0.14 Å from their places), so the two boundaries interact. ", "r²SCAN": 0.522, "HSE06": 0.516, "PBEsol": 0.518}, {"member": "ZrO2", "note": "The grains are distorted even in their middles (an atom's neighbours lie up to 0.18 Å from their places), so the two boundaries interact. ", "r²SCAN": 0.434, "HSE06": 0.443, "PBEsol": 0.442}], "agreement": {"margin": 0.02, "all methods": {"on_each_member's_sign": {"agree": 2, "disagree": 0}, "on_each_pair's_order": {"agree": 1, "disagree": 0}}, "HSE06 against r²SCAN": {"on_each_member's_sign": {"agree": 2, "disagree": 0}, "on_each_pair's_order": {"agree": 1, "disagree": 0}, "mean_difference": 0.0015, "mean_absolute_difference_as_percent_of_the_mean_size": 1.6, "mean_absolute_difference_in_changes_between_members_as_percent_of_their_mean_size": 17.0}, "PBEsol against r²SCAN": {"on_each_member's_sign": {"agree": 2, "disagree": 0}, "on_each_pair's_order": {"agree": 1, "disagree": 0}, "mean_difference": 0.002, "mean_absolute_difference_as_percent_of_the_mean_size": 1.3, "mean_absolute_difference_in_changes_between_members_as_percent_of_their_mean_size": 13.6}}}, {"quantity": "the work of separation, in J/m²", "methods_and_checks": ["DFT at 0 K in the DFT code, on the lowest form that a search with potentials found, but for any that was set aside. r²SCAN relaxed it, and HSE06 and PBEsol are single points, scaled to their own bulk volumes. The boundary has the crystal's own composition. The parted faces keep the boundary's repeat, with no larger reconstruction, and may keep part of the boundary. A larger repeat or a further search may find a weaker cut. Too few measurements could be compared to pass or fail our energies of oxides' boundaries. The mean error of r²SCAN was 0.83 J/m² for 2 loosely measured polycrystals, MgO and Al₂O₃ (45% of their size). Two or three ordered boundaries stood for each."], "members": [{"member": "HfO2", "note": "The grains are distorted even in their middles (an atom's neighbours lie up to 0.14 Å from their places), so the two boundaries interact. ", "r²SCAN": 2.94, "HSE06": 2.71, "PBEsol": 2.81}, {"member": "ZrO2", "note": "The grains are distorted even in their middles (an atom's neighbours lie up to 0.18 Å from their places), so the two boundaries interact. ", "r²SCAN": 2.76, "HSE06": 2.52, "PBEsol": 2.64}], "agreement": {"margin": 0.04, "all methods": {"on_each_member's_sign": {"agree": 2, "disagree": 0}, "on_each_pair's_order": {"agree": 1, "disagree": 0}}, "HSE06 against r²SCAN": {"on_each_member's_sign": {"agree": 2, "disagree": 0}, "on_each_pair's_order": {"agree": 1, "disagree": 0}, "mean_difference": -0.235, "mean_absolute_difference_as_percent_of_the_mean_size": 8.2, "mean_absolute_difference_in_changes_between_members_as_percent_of_their_mean_size": 5.6}, "PBEsol against r²SCAN": {"on_each_member's_sign": {"agree": 2, "disagree": 0}, "on_each_pair's_order": {"agree": 1, "disagree": 0}, "mean_difference": -0.125, "mean_absolute_difference_as_percent_of_the_mean_size": 4.4, "mean_absolute_difference_in_changes_between_members_as_percent_of_their_mean_size": 5.6}}}, {"quantity": "the excess volume, in Å³/Å²", "methods_and_checks": ["DFT at 0 K in the DFT code, on the lowest form that a search with potentials found, but for any that was set aside. r²SCAN relaxed it, and HSE06 and PBEsol are single points, scaled to their own bulk volumes. The boundary has the crystal's own composition. The parted faces keep the boundary's repeat, with no larger reconstruction, and may keep part of the boundary. A larger repeat or a further search may find a weaker cut. Too few measurements could be compared to pass or fail our energies of oxides' boundaries. The mean error of r²SCAN was 0.83 J/m² for 2 loosely measured polycrystals, MgO and Al₂O₃ (45% of their size). Two or three ordered boundaries stood for each."], "members": [{"member": "HfO2", "note": "The grains are distorted even in their middles (an atom's neighbours lie up to 0.14 Å from their places), so the two boundaries interact. ", "r²SCAN": 0.12}, {"member": "ZrO2", "note": "The grains are distorted even in their middles (an atom's neighbours lie up to 0.18 Å from their places), so the two boundaries interact. ", "r²SCAN": 0.12}]}]}